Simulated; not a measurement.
{"formula": "P4S3", "space_group": "Pnma", "property": "relaxed structure and ground state", "method": {"name": "rVV10", "program": "VASP 6.6.1", "in_general": "The crystal is relaxed with density functional theory in VASP, a plane-wave PAW code, using rVV10, a nonlocal van der Waals functional, with spin. DFT starts from a learned potential's guess (PET-MAD or PET-OMat) where that lies near the starting structure, and from the starting structure too where the guess goes far. A few collinear magnetic orders are tried wherever a moment survives, and the relaxation keeps the starting symmetry unless such an order lowers it. All this is at 0 K, for perfectly ordered crystals, without zero-point energy, spin–orbit coupling or a Hubbard U. VASP gives the energies, forces and stresses, and our own optimiser moves the atoms and the cell, with the stress corrected for the finite cutoff."}, "structure": {"cell": {"a": 10.508, "b": 9.593, "c": 13.562}, "sites": [["P", "4c", 0.0186, 0.25, 0.0034], ["P", "4c", 0.0821, 0.25, 0.2457], ["P", "4c", 0.2175, 0.25, 0.6802], ["P", "4c", 0.4662, 0.25, 0.9723], ["P", "8d", 0.0527, 0.1318, 0.7498], ["P", "8d", 0.2364, 0.1312, 0.1628], ["S", "4c", 0.17, 0.25, 0.5274], ["S", "4c", 0.4274, 0.25, 0.355], ["S", "8d", 0.0651, 0.5796, 0.3721], ["S", "8d", 0.1492, 0.0805, 0.0264]], "relaxed_in": "rVV10", "starting_structure": "a calculated one from the Materials Project", "before_relaxation": {"space_group": "Pnma", "cell": {"a": 10.702, "b": 9.864, "c": 14.258}, "sites": [["P", "4c", 0.0228, 0.25, 0.0097], ["P", "4c", 0.0797, 0.25, 0.2358], ["P", "4c", 0.208, 0.25, 0.6789], ["P", "4c", 0.4683, 0.25, 0.965], ["P", "8d", 0.048, 0.137, 0.7428], ["P", "8d", 0.2301, 0.1366, 0.16], ["S", "4c", 0.1651, 0.25, 0.5357], ["S", "4c", 0.4315, 0.25, 0.3595], ["S", "8d", 0.0634, 0.5868, 0.3724], ["S", "8d", 0.1475, 0.0875, 0.0318]]}}, "values": {"volume_Å3_per_atom": 24.41, "density_g_per_cm3": 2.14, "formation_energy_eV_per_atom": -0.139, "band_gap_eV": 2.26, "least_direct_gap_eV": 2.28, "magnetic_order": "none"}, "notes_on_the_results": {"notes": ["Relaxed P₄S₃: space group Pnma, 56 atoms in the primitive cell, 24.41 Å³ per atom, 2.14 g/cm³", "Neighbours: P1 and P4 have 3 S at 2.14 to 2.15 Å. P2, P3, P5 and P6 have 1 S at 2.12 to 2.13 Å and 2 P at 2.27 to 2.28 Å. S1, S2, S3 and S4 have 2 P at 2.12 to 2.15 Å (103 to 104° apart).", "The strongest bonds, judged by their lengths, form separate P₄S₃ groups, and the shortest contact between those is P–S at 3.48 Å.", "DFT ends in this structure both from the starting structure and from a learned potential's guess.", "Formation energy: −0.139 eV per atom, from black P (space group Cmce; measured enthalpies usually start from red P or else from white P, which lies higher) and orthorhombic S₈ (space group Fddd).", "Magnetism: no moments survive from a start with parallel spins.", "Band gap (rVV10): 2.26 eV, indirect, from the zone-boundary point k = (0, 0.5, 0) to a point near k = (0, 0.28, 0). At their nearest, the two edges' k-points lie 0.14 Å⁻¹ apart. The least direct gap is 2.28 eV, at a point near k = (0, 0.37, 0). Here k is in the reciprocal axes of the conventional cell."]}, "run_times": {"this_calculation": ["The learned potential PET-MAD, first guess at the structure, which DFT may not use (56 atoms): 13 s on 4 vCPUs (Intel Xeon).", "VASP, rVV10 single point, 2 runs (56 atoms, 4 k-points, spin-polarised, light settings): 2.9 to 4.5 min each on 32 vCPUs.", "The learned potential PET-OMat, finite-difference Hessian to precondition DFT's relaxation, 4 runs (56 atoms): 12 to 14 s each on 4 vCPUs (Intel Xeon), summing to 51 s.", "VASP, rVV10 relaxation, 4 runs (56 atoms): from 8.8 min (4 k-points, 4 steps) to 30 min (4 k-points, 15 steps) on 32 vCPUs, summing to 65 min.", "VASP, rVV10 single point with band energies (56 atoms, 8 k-points, bands at 89 k-points): 22 min on 32 vCPUs (AMD EPYC).", "Together these used 51 vCPU-hours."]}}